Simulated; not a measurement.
{"series": "Responses to fields and strains: AlN with n Mg on cation sites and n Si on cation sites, in a cell of 48 formula units, as a film at +1% strain", "what_changes": "the number n", "about": "These values are gathered from the members' own records, and the series may have further members that aren't given here. A pair of members is compared in the methods that have both. The methods disagree on it if two put it in opposite orders, each by more than any stated margin, and it's otherwise too close to tell if one is within that margin. Signs are counted likewise. A percentage is null where the mean size is within the margin. Agreement between methods doesn't show that they're right.", "quantities": [{"quantity": "the wurtzite phase's static permittivity along c", "methods_and_checks": ["DFT, for one domain at 0 K, from structures that the learned potential PET-MAD proposed. Each functional has its own relaxations. Against measurements, the static permittivity of stress-free cells in r²SCAN+rVV10 had errors of −35 to +15% (9 values) in AlN and its alloys."], "members": [{"member": "n = 0 (Al48N48)", "r²SCAN+rVV10": 9.34, "r²SCAN": 9.35, "PBEsol": 10.02, "LDA": 9.75}, {"member": "n = 4 (Al40Mg4Si4N48)", "r²SCAN+rVV10": 9.5, "r²SCAN": 9.52, "PBEsol": 10.22, "LDA": 9.95}, {"member": "n = 8 (Al32Mg8Si8N48)", "r²SCAN+rVV10": 9.55, "r²SCAN": 9.58, "PBEsol": 10.27, "LDA": 9.99}], "agreement": {"margin": 0.05, "all methods": {"on_each_member's_sign": {"agree": 3, "disagree": 0}, "on_each_pair's_order": {"agree": 2, "disagree": 0, "too_close_to_tell": 1}}, "r²SCAN against r²SCAN+rVV10": {"on_each_member's_sign": {"agree": 3, "disagree": 0}, "on_each_pair's_order": {"agree": 2, "disagree": 0, "too_close_to_tell": 1}, "mean_difference": 0.02, "mean_absolute_difference_as_percent_of_the_mean_size": 0.2, "mean_absolute_difference_in_changes_between_members_as_percent_of_their_mean_size": 9.5}, "PBEsol against r²SCAN+rVV10": {"on_each_member's_sign": {"agree": 3, "disagree": 0}, "on_each_pair's_order": {"agree": 2, "disagree": 0, "too_close_to_tell": 1}, "mean_difference": 0.707, "mean_absolute_difference_as_percent_of_the_mean_size": 7.5, "mean_absolute_difference_in_changes_between_members_as_percent_of_their_mean_size": 19.0}, "LDA against r²SCAN+rVV10": {"on_each_member's_sign": {"agree": 3, "disagree": 0}, "on_each_pair's_order": {"agree": 2, "disagree": 0, "too_close_to_tell": 1}, "mean_difference": 0.433, "mean_absolute_difference_as_percent_of_the_mean_size": 4.6, "mean_absolute_difference_in_changes_between_members_as_percent_of_their_mean_size": 19.0}}}, {"quantity": "the wurtzite phase's e33, in C/m²", "methods_and_checks": ["DFT, for one domain at 0 K, from structures that the learned potential PET-MAD proposed. Each functional has its own relaxations. Against measurements, the constants e of stress-free cells in r²SCAN+rVV10 had errors of −13 to +24% (14 values) in AlN and its alloys."], "members": [{"member": "n = 0 (Al48N48)", "r²SCAN+rVV10": 1.69, "r²SCAN": 1.65, "PBEsol": 1.78, "LDA": 1.84}, {"member": "n = 4 (Al40Mg4Si4N48)", "r²SCAN+rVV10": 1.69, "r²SCAN": 1.63, "PBEsol": 1.78, "LDA": 1.85}, {"member": "n = 8 (Al32Mg8Si8N48)", "r²SCAN+rVV10": 1.64, "r²SCAN": 1.59, "PBEsol": 1.72, "LDA": 1.79}], "agreement": {"margin": 0.015, "all methods": {"on_each_member's_sign": {"agree": 3, "disagree": 0}, "on_each_pair's_order": {"agree": 2, "disagree": 0, "too_close_to_tell": 1}}, "r²SCAN against r²SCAN+rVV10": {"on_each_member's_sign": {"agree": 3, "disagree": 0}, "on_each_pair's_order": {"agree": 2, "disagree": 0, "too_close_to_tell": 1}, "mean_difference": -0.05, "mean_absolute_difference_as_percent_of_the_mean_size": 3.0, "mean_absolute_difference_in_changes_between_members_as_percent_of_their_mean_size": 40.0}, "PBEsol against r²SCAN+rVV10": {"on_each_member's_sign": {"agree": 3, "disagree": 0}, "on_each_pair's_order": {"agree": 2, "disagree": 0, "too_close_to_tell": 1}, "mean_difference": 0.0867, "mean_absolute_difference_as_percent_of_the_mean_size": 5.2, "mean_absolute_difference_in_changes_between_members_as_percent_of_their_mean_size": 20.0}, "LDA against r²SCAN+rVV10": {"on_each_member's_sign": {"agree": 3, "disagree": 0}, "on_each_pair's_order": {"agree": 2, "disagree": 0, "too_close_to_tell": 1}, "mean_difference": 0.153, "mean_absolute_difference_as_percent_of_the_mean_size": 9.2, "mean_absolute_difference_in_changes_between_members_as_percent_of_their_mean_size": 20.0}}}, {"quantity": "the wurtzite phase's d33 with its plane clamped, in pm/V", "methods_and_checks": ["DFT, for one domain at 0 K, from structures that the learned potential PET-MAD proposed. Each functional has its own relaxations. Against measurements, the constants d of stress-free cells in r²SCAN+rVV10 had errors of −22 to +28% (9 values) in AlN and its alloys."], "members": [{"member": "n = 0 (Al48N48)", "r²SCAN+rVV10": 4.78, "r²SCAN": 4.65, "PBEsol": 5.5, "LDA": 5.43}, {"member": "n = 4 (Al40Mg4Si4N48)", "r²SCAN+rVV10": 5.05, "r²SCAN": 4.88, "PBEsol": 5.81, "LDA": 5.78}, {"member": "n = 8 (Al32Mg8Si8N48)", "r²SCAN+rVV10": 5.12, "r²SCAN": 4.95, "PBEsol": 5.85, "LDA": 5.83}], "agreement": {"margin": 0.05, "all methods": {"on_each_member's_sign": {"agree": 3, "disagree": 0}, "on_each_pair's_order": {"agree": 2, "disagree": 0, "too_close_to_tell": 1}}, "r²SCAN against r²SCAN+rVV10": {"on_each_member's_sign": {"agree": 3, "disagree": 0}, "on_each_pair's_order": {"agree": 3, "disagree": 0}, "mean_difference": -0.157, "mean_absolute_difference_as_percent_of_the_mean_size": 3.1, "mean_absolute_difference_in_changes_between_members_as_percent_of_their_mean_size": 11.8}, "PBEsol against r²SCAN+rVV10": {"on_each_member's_sign": {"agree": 3, "disagree": 0}, "on_each_pair's_order": {"agree": 2, "disagree": 0, "too_close_to_tell": 1}, "mean_difference": 0.737, "mean_absolute_difference_as_percent_of_the_mean_size": 14.8, "mean_absolute_difference_in_changes_between_members_as_percent_of_their_mean_size": 11.8}, "LDA against r²SCAN+rVV10": {"on_each_member's_sign": {"agree": 3, "disagree": 0}, "on_each_pair's_order": {"agree": 2, "disagree": 0, "too_close_to_tell": 1}, "mean_difference": 0.697, "mean_absolute_difference_as_percent_of_the_mean_size": 14.0, "mean_absolute_difference_in_changes_between_members_as_percent_of_their_mean_size": 23.5}}}, {"quantity": "the wurtzite phase's thickness coupling kt², in %", "methods_and_checks": ["DFT, for one domain at 0 K, from structures that the learned potential PET-MAD proposed. Each functional has its own relaxations. Against measurements, the coupling of stress-free cells in r²SCAN+rVV10 had errors of −4 to +94% (7 values) in AlN and its alloys."], "members": [{"member": "n = 0 (Al48N48)", "r²SCAN+rVV10": 8.9, "r²SCAN": 8.5, "PBEsol": 10.0, "LDA": 10.4}, {"member": "n = 4 (Al40Mg4Si4N48)", "r²SCAN+rVV10": 9.2, "r²SCAN": 8.6, "PBEsol": 10.3, "LDA": 10.8}, {"member": "n = 8 (Al32Mg8Si8N48)", "r²SCAN+rVV10": 9.0, "r²SCAN": 8.5, "PBEsol": 10.0, "LDA": 10.6}], "agreement": {"margin": 0.15, "all methods": {"on_each_member's_sign": {"agree": 3, "disagree": 0}, "on_each_pair's_order": {"agree": 0, "disagree": 0, "too_close_to_tell": 3}}, "r²SCAN against r²SCAN+rVV10": {"on_each_member's_sign": {"agree": 3, "disagree": 0}, "on_each_pair's_order": {"agree": 0, "disagree": 0, "too_close_to_tell": 3}, "mean_difference": -0.5, "mean_absolute_difference_as_percent_of_the_mean_size": 5.5, "mean_absolute_difference_in_changes_between_members_as_percent_of_their_mean_size": 66.7}, "PBEsol against r²SCAN+rVV10": {"on_each_member's_sign": {"agree": 3, "disagree": 0}, "on_each_pair's_order": {"agree": 2, "disagree": 0, "too_close_to_tell": 1}, "mean_difference": 1.07, "mean_absolute_difference_as_percent_of_the_mean_size": 11.8, "mean_absolute_difference_in_changes_between_members_as_percent_of_their_mean_size": 33.3}, "LDA against r²SCAN+rVV10": {"on_each_member's_sign": {"agree": 3, "disagree": 0}, "on_each_pair's_order": {"agree": 2, "disagree": 0, "too_close_to_tell": 1}, "mean_difference": 1.57, "mean_absolute_difference_as_percent_of_the_mean_size": 17.3, "mean_absolute_difference_in_changes_between_members_as_percent_of_their_mean_size": 33.3}}}, {"quantity": "the wurtzite phase's C33, in GPa", "methods_and_checks": ["DFT, for one domain at 0 K, from structures that the learned potential PET-MAD proposed. Each functional has its own relaxations. Against measurements, the stiffness of stress-free cells in r²SCAN+rVV10 had errors of −16 to +14% (19 values) in AlN and its alloys."], "members": [{"member": "n = 0 (Al48N48)", "r²SCAN+rVV10": 355.0, "r²SCAN": 355.0, "PBEsol": 325.0, "LDA": 340.0}, {"member": "n = 4 (Al40Mg4Si4N48)", "r²SCAN+rVV10": 334.0, "r²SCAN": 334.0, "PBEsol": 306.0, "LDA": 320.0}, {"member": "n = 8 (Al32Mg8Si8N48)", "r²SCAN+rVV10": 321.0, "r²SCAN": 321.0, "PBEsol": 294.0, "LDA": 308.0}], "agreement": {"margin": 1.5, "all methods": {"on_each_member's_sign": {"agree": 3, "disagree": 0}, "on_each_pair's_order": {"agree": 3, "disagree": 0}}, "r²SCAN against r²SCAN+rVV10": {"on_each_member's_sign": {"agree": 3, "disagree": 0}, "on_each_pair's_order": {"agree": 3, "disagree": 0}, "mean_difference": 0.0, "mean_absolute_difference_as_percent_of_the_mean_size": 0.0, "mean_absolute_difference_in_changes_between_members_as_percent_of_their_mean_size": 0.0}, "PBEsol against r²SCAN+rVV10": {"on_each_member's_sign": {"agree": 3, "disagree": 0}, "on_each_pair's_order": {"agree": 3, "disagree": 0}, "mean_difference": -28.3, "mean_absolute_difference_as_percent_of_the_mean_size": 8.4, "mean_absolute_difference_in_changes_between_members_as_percent_of_their_mean_size": 8.8}, "LDA against r²SCAN+rVV10": {"on_each_member's_sign": {"agree": 3, "disagree": 0}, "on_each_pair's_order": {"agree": 3, "disagree": 0}, "mean_difference": -14.0, "mean_absolute_difference_as_percent_of_the_mean_size": 4.2, "mean_absolute_difference_in_changes_between_members_as_percent_of_their_mean_size": 5.9}}}]}